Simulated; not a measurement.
{"formula": "Ba2Ag6ZnGa", "space_group": "R-3m", "property": "orbital make-up of the electronic states", "method": {"name": "r²SCAN, with Löwdin's projections of the states", "program": "our DFT code", "known_error": "In our tests on 61 crystals, our DFT code and VASP agreed within 0.05 eV on a centre and 1 point on a share nine times in ten, but another choice of orbitals often changes a share by 10 to 60% of itself, and typically moves a centre by 0.1 eV, or by 0.3 for an early metal's d and 0.7 for a metal's p."}, "notes": ["Our DFT code projects the states on free atoms' orbitals, made orthogonal by Löwdin's method, and our own script averages over energy, so counts and shares are approximate.", "A shell's centre is the mean energy of the middle 80% of its filled states, over all its element's atoms, and its marks are the means around their 10% and 90% points. Its count includes its share of the bonds, so a formally empty shell has one too.", "In our tests against measurement (in arXiv:1505.05245 and arXiv:2007.11150), r²SCAN put the d states of Zn and Cd 1.6 to 3.2 eV too high.", "Energies are from the Fermi level, and states are counted down to −12 eV, or −17 for Ba 5p, Zn 3d, Ga 4s and Ga 4p. A shell may have gaps between its marks, so its centre is a mean and needn't be a level. Weight in a distant band can pull a mark far out, and the centre too.", "Densities of states are of both spins, and are converged to about 5%, except beside narrow peaks and in dips. Those at the Fermi level are averaged over about 0.1 eV, so beside a steep edge they take in its tail.", "The empty d shell of Ba is projected on for the shares, and not for the counts.", "The d shell of Ba is wide enough to take in part of the neighbours' states, so its weight at the Fermi level can be too high.", "These states are calculated without spin–orbit coupling, which would split Ba 5p."], "caution": "Some of these results are doubtful; see the notes after them.", "structure": {"cell": {"a": 6.947, "c": 17.837}, "sites": [["Ba", "6c", 0, 0, 0.2875], ["Ag", "18h", 0.1357, 0.8643, 0.1146], ["Zn", "3a", 0, 0, 0], ["Ga", "3b", 0, 0, 0.5]], "relaxed_in": "r²SCAN", "starting_structure": "a calculated one from the Alexandria database"}, "values": {"filled_shells": {"Ba 5p": {"electrons_per_atom": 6.0, "centre_eV": -14.4, "lower_mark_eV": -14.5, "upper_mark_eV": -14.3}, "Ag 4d": {"electrons_per_atom": 9.9, "centre_eV": -5.03, "lower_mark_eV": -6.0, "upper_mark_eV": -4.3}, "Zn 3d": {"electrons_per_atom": 10.0, "centre_eV": -7.5, "lower_mark_eV": -7.7, "upper_mark_eV": -6.7}, "Ga 4s": {"electrons_per_atom": 1.5, "centre_eV": -6.79, "lower_mark_eV": -8.5, "upper_mark_eV": -1.6}, "Ga 4p": {"electrons_per_atom": 3.1, "centre_eV": -2.5, "lower_mark_eV": -5.9, "upper_mark_eV": -0.6}}, "states_at_the_fermi_level_per_eV_per_atom": 0.48, "mean_states_per_eV_per_atom_in_ranges_from_the_fermi_level": {"−1.5 to 0 eV": 0.33, "−0.3 to 0 eV": 0.42, "0 to 0.3 eV": 0.52, "0 to 1.5 eV": 0.48}, "shares_at_the_fermi_level_percent": {"Ba 5d": 37, "Ga 4p": 13, "Ag 4d": 6, "Ga 4s": 2, "the rest": 43}, "states_at_the_fermi_level_per_eV_per_atom_of_its_element": {"Ba 5d": 0.89, "Ag 4d": 0.048, "Zn 3d": 0.008, "Ga 4s": 0.085, "Ga 4p": 0.62}}, "ground_state": {"method": "r²SCAN", "program": "our DFT code", "energy_above_hull_meV_per_atom": 62, "magnetic_order": "none"}, "notes_on_the_results": {"notes": ["Within 1.5 eV of the Fermi level the density of states, per eV and atom and averaged over about 0.1 eV, is highest (0.59) at +0.90 eV. Within 1.5 eV of the Fermi level it is lowest (0.095) at the lower end of that range.", "The rest of the states lies in shells that aren't named, such as most elements' outer s, or in no orbital, as between the atoms. At the Fermi level it is so large that the named shells are a poor description. Most metals' empty p shells aren't projected on, so their neighbours' counts and shares take in part of that weight."]}, "run_times": {"this_property": ["Our DFT code, r²SCAN single point with density of states, 2 runs (10 atoms, 6×6×6 k-mesh, 12×12×12 k-mesh for the density of states): 22 to 31 s each on 16 vCPUs.", "Of these, the runs added for the analysis of the shells (methods run: r²SCAN) used 8.3 vCPU-minutes.", "Of these, the runs added for the analysis of the Fermi level (methods run: r²SCAN) used 5.9 vCPU-minutes.", "A calculation may also rest on runs that weren't added for it."]}}